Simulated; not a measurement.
{"formula": "AgBi2InS5", "space_group": "Cmc2_1", "property": "point defect", "of": {"defect": "Bi on Ag's site"}, "method": {"name": "HSE06 supercell at one k-point, with the atoms held where r²SCAN left them after a search in PBEsol, and corrected for its size", "program": "VASP 6.6.1, with our DFT code for the band gap and the permittivities, and pydefect 0.10.1 for the correction"}, "notes": ["Charges from +4 to −4 were calculated, in a supercell of 54 atoms whose images lie 10.6 Å apart. There, at one mean-value k-point, away from Γ, VASP relaxed 37 defect structures with PBEsol, and then, with r²SCAN, the best at each charge that the defect held. A relaxation stops, often at its first step in the second functional, once it is predicted to gain under 4 meV more in the first or 8 meV in the second, and that gain is counted. One that runs out of steps may have up to 50 meV left. The size correction (after Kumagai and Oba) uses a static permittivity of 16 to 84 by axis.", "Only the nearest neighbours are listed, so longer bonds may be left out.", "The remaining notes are on the crystal's structure and ground state.", "r²SCAN puts Cu's and Ag's filled d levels too high, so such a compound's gap is typically 0.6 to 1.1 eV too narrow, and can close.", "With spin–orbit coupling a gap in r²SCAN is usually too narrow, so it needn't be nearer the real one than the gap without."], "caution": "Some of these results are doubtful; see the notes after them.", "values": {"host_band_gap_eV": 1.86, "stable_charges": [2, -2, -4], "transition_levels": [{"charges": "+2/-2", "above_valence_band_eV": 1.48, "below_conduction_band_eV": 0.38}, {"charges": "-2/-4", "above_valence_band_eV": 1.65, "below_conduction_band_eV": 0.21}]}, "structure": {"cell": {"a": 3.923, "b": 17.691, "c": 12.714}, "sites": [["Ag", "4a", 0, 0.0124, 0], ["Bi", "4a", 0, 0.347, 0.2778], ["Bi", "4a", 0, 0.4047, 0.7338], ["In", "4a", 0, 0.2937, 0.9828], ["S", "4a", 0, 0.0033, 0.6972], ["S", "4a", 0, 0.1453, 0.924], ["S", "4a", 0, 0.2064, 0.329], ["S", "4a", 0, 0.2192, 0.6136], ["S", "4a", 0, 0.4347, 0.9328]], "relaxed_in": "r²SCAN", "starting_structure": "a calculated one from the Alexandria database"}, "ground_state": {"method": "r²SCAN", "program": "our DFT code", "energy_above_hull_meV_per_atom": 46, "magnetic_order": "none"}, "notes_on_the_results": {"notes": ["VASP then ran HSE06 on seven of the defect's structures and on the perfect cell, with the atoms held. Those are the states that were stable in r²SCAN or might become so, and the hybrid hasn't tested any other charge. The valence-band top is the perfect cell's highest level, moved by r²SCAN's step from its k-point to the true top, and the gap of 1.9 eV is HSE06's by our DFT code. These values leave out spin–orbit coupling, which narrows the ground state's gap by 0.33 eV.", "As the Fermi level rises through the gap, the defect's charge goes from +2 to −2, then −4. (+2/−2) lies 1.48 eV above the valence-band top and 0.38 eV below the conduction-band bottom. It takes more than one electron at once (negative U), and there the charge +1 lies 0.10 eV higher, 0 lies 0.16 eV higher and −1 lies 0.18 eV higher. (−2/−4) lies 1.65 eV above the valence-band top and 0.21 eV below the conduction-band bottom. It takes more than one electron at once (negative U), and there the charge −3 lies 0.44 eV higher.", "Counting from the valence-band top, the study from r²SCAN's energies, in the same gap, has (+2/−2) at 1.47 eV; (−2/−4) at 1.63 eV.", "At a charge of +2, it has 4 S at 2.61 to 2.86 Å, where Ag had 4 S at 2.54 Å, and lies 0.3 Å off the site. At a charge of −2, it has 4 S at 2.67 to 3.19 Å and 2 Bi at 3.10 Å, where Ag had 4 S at 2.54 Å, and lies 0.9 Å off the site, and one S atom has moved 0.8 Å away from the defect's site. At a charge of −4, it has 4 S at 2.67 to 3.18 Å and 2 Bi at 3.05 to 3.10 Å, where Ag had 4 S at 2.54 Å, and lies 1.0 Å off the site, and 2 S atoms have moved 0.9 to 1.0 Å off their sites.", "At a charge of −4 at least one starting structure didn't settle, or rearranged the whole cell, and is left out. That near the conduction-band bottom, and at so high a charge, (−2/−4) may not lie in the gap at all, given the error of the correction for the cell's size."], "on_the_method": {"known_error": "This sort of defect wasn't checked systematically, but donors' levels deeper than 0.1 eV were 0.3 eV from measured ones on average, and anion vacancies' 0.5 eV."}}, "run_times": {"this_property": ["Our DFT code, r²SCAN single point (18 atoms, 24 k-points): 15 s on 4 vCPUs (AMD EPYC).", "Our DFT code, HSE06 single point with band energies (18 atoms, 60 k-points, bands at 3 k-points): 4.1 min on 32 vCPUs (Intel Xeon).", "Our DFT code, r²SCAN single point with band energies (18 atoms, 81 k-points, bands at 4 k-points): 27 s on 4 vCPUs (AMD EPYC).", "Our DFT code, r²SCAN DFPT Γ-point phonons, permittivity and Born charges with their ground state (18 atoms, 81 k-points, further k-points of its own for the field's response): 2.9 min on 16 vCPUs (AMD EPYC).", "Our DFT code, r²SCAN DFPT Γ-point phonons with their ground state (18 atoms, 240 k-points): 4.5 min on 16 vCPUs (AMD EPYC).", "pydefect, finite-size charge corrections, 43 runs: 2 to 3 s each on 4 vCPUs (AMD EPYC), summing to 97 s.", "Its runs, timed or not, include those on the perfect crystal, and the semilocal search for the defect's structures."]}}